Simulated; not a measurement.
{"material": "amorphous Ti₀.₉Tb₀.₁O₁.₉₅ on 4H-SiC", "family": "amorphous insulators on GaN and silicon carbide", "design": {"channel": "4H-SiC", "host": "Ti", "guest": "Tb", "share": 0.1, "nitrogen": 0}, "what": "one periodic stack of amorphous Ti₀.₉Tb₀.₁O₁.₉₅ and 4H-SiC(0001), with two interfaces", "formula": "Tb4Ti31C120H24O80Si120", "method": "Quenched from the melt with the learned potential PET-MAD, and partly relaxed in r²SCAN (our DFT code) with the channel's inner planes held. The barriers use this stack's line-up, HSE06 edges for the channel, and dielectric-dependent PBE0 edges for the vibrating glass. The channel is two mirrored halves, whose backs are capped with hydrogen and face each other across a gap.", "check_against_measurements": {"summary": "Barriers for holes were compared with 18 photoemission values from three groups, mostly of simple oxides on GaN. A change of insulator within one group's values was 0.63 eV off, against 1.03 eV for predicting no change, but among the metal oxides alone it was hardly better than predicting no change. Barriers for electrons failed the same check (1.6 eV off, no better than no change), and oxynitrides, the interface's own dipole and the other properties are unchecked.", "properties": {"barrier for holes": {"bar": "missed, with an error in a change of 0.63 eV, where 0.5 was allowed and predicting no change gives 1.03", "least_change_taken_as_resolved": "0.65 eV"}}, "failed": {"barrier for electrons": "an error in a change of 1.63 eV, against a bar of 0.50 and 1.60 for predicting no change"}}, "known_limit": "Against 12 measured cases on GaN and SiC, ten of this method's conduction edges were within about 0.8 eV, as often high as low. MgO's was about 3 eV too low, and that of an oxide of Al and Ti 1.5 eV too high. So a change in the barrier for electrons between insulators was no better than predicting none. Where our DFT code holds a lanthanide's 4f shell in the core, it uses pslibrary's PAW files with an added f projector. That projector was set by agreement with VASP, so a repeat in VASP isn't wholly independent.", "caveats": ["The learned potential treated Tb as Y. DFT has Tb with its 4f shell in the core, so the edges leave out any 4f levels.", "By our own rule, a cell is partly crystallised if its cations' strongest Bragg peak is over half a perfect crystal's. Glassy ones have 0.15 to 0.4 of it, and some lie between.", "The hybrid's gaps of these glasses can miss those of real films by about 2 eV either way. Silica's is 9.9 eV against a measured 8.9 (Afanas'ev and Stesmans, 2000), and MgO's barriers on GaN are 2.3 eV for holes and 0.1 for electrons, against a measured 1.2 and 2.8 (Supardan and colleagues, 2019)."], "quench_ps": 13.8, "partly_crystallised": false, "strongest_bragg_peak_of_the_cations": 0.312, "barriers_ev": {"electrons": -0.577, "holes": 2.142}, "r2scan_gap_at_one_k_point_ev": 1.393, "largest_force_left_ev_angstrom": 0.208, "structure_from_learned_potential": {"lattice_angstrom": [[9.228, 5.328, 0.0], [-9.228, 5.328, 0.0], [0.0, 0.0, 45.163]], "sites_fractional": [["Si", 0.9996, 0.5028, 0.6064], ["Si", 0.1606, 0.8317, 0.6075], ["Si", 0.9983, 0.0053, 0.6065], ["Si", 0.1633, 0.3366, 0.6071], ["Si", 0.3317, 0.6682, 0.6067], ["Si", 0.3304, 0.1677, 0.6069], ["Si", 0.4994, 0.5039, 0.6077], ["Si", 0.6635, 0.8352, 0.6067], ["Si", 0.4976, 0.0012, 0.6062], ["Si", 0.6636, 0.337, 0.6064], ["Si", 0.8311, 0.6657, 0.6078], ["Si", 0.8299, 0.1665, 0.606], ["C", 0.1662, 0.6688, 0.5925], ["C", 0.3296, 0.9995, 0.5937], ["C", 0.166, 0.1707, 0.5928], ["C", 0.3322, 0.5012, 0.5933], ["C", 0.4975, 0.8345, 0.5925], ["C", 0.4966, 0.3358, 0.593], ["C", 0.6662, 0.6689, 0.5935], ["C", 0.8298, 0.0004, 0.5923], ["C", 0.6643, 0.1691, 0.593], ["C", 0.8325, 0.5015, 0.5926], ["C", 0.9962, 0.8351, 0.5936], ["C", 0.9964, 0.3339, 0.5927], ["Si", 0.1668, 0.6672, 0.5511], ["Si", 0.3324, 0.9995, 0.5514], ["Si", 0.1668, 0.1677, 0.5512], ["Si", 0.3332, 0.4999, 0.5514], ["Si", 0.4994, 0.8333, 0.551], ["Si", 0.4991, 0.334, 0.5512], ["Si", 0.6668, 0.6671, 0.5514], ["Si", 0.8326, 0.9998, 0.5509], ["Si", 0.6665, 0.1672, 0.5511], ["Si", 0.8333, 0.5004, 0.5511], ["Si", 0.999, 0.8334, 0.5515], ["Si", 0.9993, 0.3333, 0.551], ["C", 0.1667, 0.5, 0.5372], ["C", 0.3333, 0.8333, 0.5372], ["C", 0.1667, 1.0, 0.5372], ["C", 0.3333, 0.3333, 0.5372], ["C", 0.5, 0.6667, 0.5372], ["C", 0.5, 0.1667, 0.5372], ["C", 0.6667, 0.5, 0.5372], ["C", 0.8333, 0.8333, 0.5372], ["C", 0.6667, 1.0, 0.5372], ["C", 0.8333, 0.3333, 0.5372], ["C", 0.0, 0.6667, 0.5372], ["C", 0.0, 0.1667, 0.5372], ["Si", 0.1667, 0.5, 0.4953], ["Si", 0.3333, 0.8333, 0.4953], ["Si", 0.1667, 1.0, 0.4953], ["Si", 0.3333, 0.3333, 0.4953], ["Si", 0.5, 0.6667, 0.4953], ["Si", 0.5, 0.1667, 0.4953], ["Si", 0.6667, 0.5, 0.4953], ["Si", 0.8333, 0.8333, 0.4953], ["Si", 0.6667, 1.0, 0.4953], ["Si", 0.8333, 0.3333, 0.4953], ["Si", 0.0, 0.6667, 0.4953], ["Si", 0.0, 0.1667, 0.4953], ["C", 0.1667, 0.6667, 0.4813], ["C", 0.3333, 0.0, 0.4813], ["C", 0.1667, 0.1667, 0.4813], ["C", 0.3333, 0.5, 0.4813], ["C", 0.5, 0.8333, 0.4813], ["C", 0.5, 0.3333, 0.4813], ["C", 0.6667, 0.6667, 0.4813], ["C", 0.8333, 0.0, 0.4813], ["C", 0.6667, 0.1667, 0.4813], ["C", 0.8333, 0.5, 0.4813], ["C", 0.0, 0.8333, 0.4813], ["C", 0.0, 0.3333, 0.4813], ["Si", 0.1667, 0.6667, 0.4395], ["Si", 0.3333, 0.0, 0.4395], ["Si", 0.1667, 0.1667, 0.4395], ["Si", 0.3333, 0.5, 0.4395], ["Si", 0.5, 0.8333, 0.4395], ["Si", 0.5, 0.3333, 0.4395], ["Si", 0.6667, 0.6667, 0.4395], ["Si", 0.8333, 0.0, 0.4395], ["Si", 0.6667, 0.1667, 0.4395], ["Si", 0.8333, 0.5, 0.4395], ["Si", 0.0, 0.8333, 0.4395], ["Si", 0.0, 0.3333, 0.4395], ["C", 1.0, 0.5, 0.4257], ["C", 0.1667, 0.8333, 0.4257], ["C", 0.0, 0.0, 0.4257], ["C", 0.1667, 0.3333, 0.4257], ["C", 0.3333, 0.6667, 0.4257], ["C", 0.3333, 0.1667, 0.4257], ["C", 0.5, 0.5, 0.4257], ["C", 0.6667, 0.8333, 0.4257], ["C", 0.5, 1.0, 0.4257], ["C", 0.6667, 0.3333, 0.4257], ["C", 0.8333, 0.6667, 0.4257], ["C", 0.8333, 0.1667, 0.4257], ["Si", 1.0, 0.5, 0.3838], ["Si", 0.1667, 0.8333, 0.3838], ["Si", 0.0, 0.0, 0.3838], ["Si", 0.1667, 0.3333, 0.3838], ["Si", 0.3333, 0.6667, 0.3838], ["Si", 0.3333, 0.1667, 0.3838], ["Si", 0.5, 0.5, 0.3838], ["Si", 0.6667, 0.8333, 0.3838], ["Si", 0.5, 1.0, 0.3838], ["Si", 0.6667, 0.3333, 0.3838], ["Si", 0.8333, 0.6667, 0.3838], ["Si", 0.8333, 0.1667, 0.3838], ["C", 0.1667, 0.6667, 0.3698], ["C", 0.3333, 0.0, 0.3698], ["C", 0.1667, 0.1667, 0.3698], ["C", 0.3333, 0.5, 0.3698], ["C", 0.5, 0.8333, 0.3698], ["C", 0.5, 0.3333, 0.3698], ["C", 0.6667, 0.6667, 0.3698], ["C", 0.8333, 0.0, 0.3698], ["C", 0.6667, 0.1667, 0.3698], ["C", 0.8333, 0.5, 0.3698], ["C", 0.0, 0.8333, 0.3698], ["C", 0.0, 0.3333, 0.3698], ["H", 0.1667, 0.6667, 0.3461], ["H", 0.3333, 0.0, 0.3461], ["H", 0.1667, 0.1667, 0.3461], ["H", 0.3333, 0.5, 0.3461], ["H", 0.5, 0.8333, 0.3461], ["H", 0.5, 0.3333, 0.3461], ["H", 0.6667, 0.6667, 0.3461], ["H", 0.8333, 0.0, 0.3461], ["H", 0.6667, 0.1667, 0.3461], ["H", 0.8333, 0.5, 0.3461], ["H", 0.0, 0.8333, 0.3461], ["H", 0.0, 0.3333, 0.3461], ["Si", 0.0022, 0.4978, 0.9982], ["Si", 0.1635, 0.8377, 0.9991], ["Si", 0.9974, 0.001, 0.9992], ["Si", 0.1615, 0.3271, 0.0014], ["Si", 0.3327, 0.6722, 0.0025], ["Si", 0.333, 0.1668, 0.9999], ["Si", 0.4956, 0.5002, 0.9989], ["Si", 0.6616, 0.835, 0.9986], ["Si", 0.4956, 0.0018, 0.9989], ["Si", 0.6686, 0.337, 0.9991], ["Si", 0.8376, 0.6711, 0.0007], ["Si", 0.8264, 0.164, 0.9996], ["C", 0.1634, 0.6689, 0.0131], ["C", 0.3309, 0.9999, 0.0139], ["C", 0.1653, 0.164, 0.0143], ["C", 0.3292, 0.5004, 0.0136], ["C", 0.4995, 0.8375, 0.0144], ["C", 0.4994, 0.3352, 0.0132], ["C", 0.6655, 0.6681, 0.0126], ["C", 0.8301, 0.9986, 0.0131], ["C", 0.6616, 0.1671, 0.0136], ["C", 0.8367, 0.5024, 0.0133], ["C", 0.9999, 0.8371, 0.0143], ["C", 0.9966, 0.3309, 0.014], ["Si", 0.1654, 0.667, 0.0555], ["Si", 0.3331, 0.9999, 0.0556], ["Si", 0.1662, 0.1657, 0.0559], ["Si", 0.3328, 0.4999, 0.0557], ["Si", 0.5006, 0.8349, 0.0559], ["Si", 0.5001, 0.3336, 0.0552], ["Si", 0.6665, 0.6671, 0.0551], ["Si", 0.8327, 0.9994, 0.0552], ["Si", 0.6653, 0.1666, 0.0553], ["Si", 0.8342, 0.5002, 0.0553], ["Si", 0.0003, 0.8343, 0.0558], ["Si", 0.999, 0.333, 0.0556], ["C", 0.1667, 0.5, 0.0696], ["C", 0.3333, 0.8333, 0.0696], ["C", 0.1667, 1.0, 0.0696], ["C", 0.3333, 0.3333, 0.0696], ["C", 0.5, 0.6667, 0.0696], ["C", 0.5, 0.1667, 0.0696], ["C", 0.6667, 0.5, 0.0696], ["C", 0.8333, 0.8333, 0.0696], ["C", 0.6667, 1.0, 0.0696], ["C", 0.8333, 0.3333, 0.0696], ["C", 0.0, 0.6667, 0.0696], ["C", 0.0, 0.1667, 0.0696], ["Si", 0.1667, 0.5, 0.1115], ["Si", 0.3333, 0.8333, 0.1115], ["Si", 0.1667, 1.0, 0.1115], ["Si", 0.3333, 0.3333, 0.1115], ["Si", 0.5, 0.6667, 0.1115], ["Si", 0.5, 0.1667, 0.1115], ["Si", 0.6667, 0.5, 0.1115], ["Si", 0.8333, 0.8333, 0.1115], ["Si", 0.6667, 1.0, 0.1115], ["Si", 0.8333, 0.3333, 0.1115], ["Si", 0.0, 0.6667, 0.1115], ["Si", 0.0, 0.1667, 0.1115], ["C", 0.1667, 0.6667, 0.1255], ["C", 0.3333, 0.0, 0.1255], ["C", 0.1667, 0.1667, 0.1255], ["C", 0.3333, 0.5, 0.1255], ["C", 0.5, 0.8333, 0.1255], ["C", 0.5, 0.3333, 0.1255], ["C", 0.6667, 0.6667, 0.1255], ["C", 0.8333, 0.0, 0.1255], ["C", 0.6667, 0.1667, 0.1255], ["C", 0.8333, 0.5, 0.1255], ["C", 0.0, 0.8333, 0.1255], ["C", 0.0, 0.3333, 0.1255], ["Si", 0.1667, 0.6667, 0.1673], ["Si", 0.3333, 0.0, 0.1673], ["Si", 0.1667, 0.1667, 0.1673], ["Si", 0.3333, 0.5, 0.1673], ["Si", 0.5, 0.8333, 0.1673], ["Si", 0.5, 0.3333, 0.1673], ["Si", 0.6667, 0.6667, 0.1673], ["Si", 0.8333, 0.0, 0.1673], ["Si", 0.6667, 0.1667, 0.1673], ["Si", 0.8333, 0.5, 0.1673], ["Si", 0.0, 0.8333, 0.1673], ["Si", 0.0, 0.3333, 0.1673], ["C", 1.0, 0.5, 0.1811], ["C", 0.1667, 0.8333, 0.1811], ["C", 0.0, 0.0, 0.1811], ["C", 0.1667, 0.3333, 0.1811], ["C", 0.3333, 0.6667, 0.1811], ["C", 0.3333, 0.1667, 0.1811], ["C", 0.5, 0.5, 0.1811], ["C", 0.6667, 0.8333, 0.1811], ["C", 0.5, 1.0, 0.1811], ["C", 0.6667, 0.3333, 0.1811], ["C", 0.8333, 0.6667, 0.1811], ["C", 0.8333, 0.1667, 0.1811], ["Si", 1.0, 0.5, 0.223], ["Si", 0.1667, 0.8333, 0.223], ["Si", 0.0, 0.0, 0.223], ["Si", 0.1667, 0.3333, 0.223], ["Si", 0.3333, 0.6667, 0.223], ["Si", 0.3333, 0.1667, 0.223], ["Si", 0.5, 0.5, 0.223], ["Si", 0.6667, 0.8333, 0.223], ["Si", 0.5, 1.0, 0.223], ["Si", 0.6667, 0.3333, 0.223], ["Si", 0.8333, 0.6667, 0.223], ["Si", 0.8333, 0.1667, 0.223], ["C", 0.1667, 0.6667, 0.237], ["C", 0.3333, 0.0, 0.237], ["C", 0.1667, 0.1667, 0.237], ["C", 0.3333, 0.5, 0.237], ["C", 0.5, 0.8333, 0.237], ["C", 0.5, 0.3333, 0.237], ["C", 0.6667, 0.6667, 0.237], ["C", 0.8333, 0.0, 0.237], ["C", 0.6667, 0.1667, 0.237], ["C", 0.8333, 0.5, 0.237], ["C", 0.0, 0.8333, 0.237], ["C", 0.0, 0.3333, 0.237], ["H", 0.1667, 0.6667, 0.2607], ["H", 0.3333, 0.0, 0.2607], ["H", 0.1667, 0.1667, 0.2607], ["H", 0.3333, 0.5, 0.2607], ["H", 0.5, 0.8333, 0.2607], ["H", 0.5, 0.3333, 0.2607], ["H", 0.6667, 0.6667, 0.2607], ["H", 0.8333, 0.0, 0.2607], ["H", 0.6667, 0.1667, 0.2607], ["H", 0.8333, 0.5, 0.2607], ["H", 0.0, 0.8333, 0.2607], ["H", 0.0, 0.3333, 0.2607], ["O", 0.8239, 0.1495, 0.6428], ["O", 0.1571, 0.1854, 0.6894], ["O", 0.7058, 0.8506, 0.7425], ["O", 0.334, 0.6595, 0.643], ["O", 0.0698, 0.2777, 0.794], ["O", 0.4735, 0.816, 0.8157], ["Ti", 0.4952, 0.6647, 0.6723], ["Ti", 0.4772, 0.8137, 0.9394], ["O", 0.3301, 0.5452, 0.6898], ["Ti", 0.8377, 0.331, 0.7112], ["O", 0.5601, 0.8576, 0.6932], ["O", 0.8566, 0.6873, 0.9643], ["Ti", 0.2582, 0.1343, 0.8394], ["O", 0.2357, 0.0162, 0.7043], ["O", 0.3374, 0.6872, 0.9657], ["O", 0.8582, 0.0222, 0.7906], ["O", 0.5694, 0.6854, 0.8533], ["Ti", 0.9514, 0.0999, 0.8279], ["O", 0.8591, 0.4399, 0.7457], ["Ti", 0.1597, 0.516, 0.6712], ["O", 0.3271, 0.1612, 0.6429], ["O", 0.405, 0.292, 0.8598], ["O", 0.6186, 0.4791, 0.7552], ["Tb", 0.6705, 0.5286, 0.937], ["O", 0.0293, 0.7297, 0.9092], ["Ti", 0.632, 0.6486, 0.7373], ["O", 0.6437, 0.2491, 0.8549], ["O", 0.9197, 0.4525, 0.8053], ["O", 0.648, 0.8391, 0.643], ["O", 0.9874, 0.2134, 0.917], ["Ti", 0.6444, 0.8211, 0.824], ["O", 0.1313, 0.2058, 0.846], ["O", 0.8876, 0.0299, 0.6943], ["O", 0.9504, 0.7168, 0.7963], ["O", 0.3799, 0.1522, 0.8081], ["O", 0.897, 0.2463, 0.8362], ["O", 0.2271, 0.5226, 0.8391], ["O", 0.8136, 0.4739, 0.6897], ["O", 0.2736, 0.8668, 0.7939], ["O", 0.8754, 0.7203, 0.8547], ["Ti", 0.5685, 0.307, 0.8834], ["Ti", 0.0005, 0.6838, 0.6698], ["O", 0.4576, 0.1774, 0.7563], ["O", 0.0187, 0.4868, 0.962], ["O", 0.8318, 0.1694, 0.7416], ["Ti", 0.4883, 0.3224, 0.782], ["O", 0.1418, 0.5541, 0.8979], ["Tb", 0.3604, 0.4696, 0.8703], ["O", 0.6864, 0.1423, 0.6968], ["O", 0.1496, 0.0158, 0.9188], ["O", 0.4899, 0.5015, 0.9631], ["O", 0.1457, 0.3438, 0.6431], ["O", 0.5036, 0.3296, 0.6924], ["Ti", 0.0604, 0.4124, 0.8177], ["Ti", 0.2792, 0.7214, 0.8135], ["O", 0.4731, 0.9885, 0.9619], ["O", 0.7309, 0.3943, 0.9067], ["Ti", 0.8919, 0.8524, 0.7798], ["Ti", 0.9855, 0.1683, 0.759], ["O", 0.3331, 0.1561, 0.9636], ["Ti", 0.1745, 0.7286, 0.8899], ["O", 0.5145, 0.5231, 0.6443], ["O", 0.9699, 0.8035, 0.6939], ["O", 0.8282, 0.6457, 0.6441], ["O", 0.1241, 0.6395, 0.6907], ["O", 0.0148, 0.0082, 0.7484], ["O", 0.3642, 0.3901, 0.7884], ["Tb", 0.8522, 0.3165, 0.933], ["O", 0.5121, 0.0061, 0.6426], ["Ti", 0.7409, 0.2799, 0.8206], ["O", 0.1434, 0.3223, 0.7412], ["Ti", 0.0412, 0.8102, 0.8329], ["O", 0.4411, 0.675, 0.9135], ["O", 0.1517, 0.7175, 0.8453], ["O", 0.6696, 0.4005, 0.802], ["O", 0.8367, 0.7068, 0.7503], ["O", 0.7065, 0.7418, 0.797], ["O", 0.6254, 0.1222, 0.7996], ["Ti", 0.7298, 0.7057, 0.8771], ["O", 0.1561, 0.8534, 0.9626], ["O", 0.0154, 0.519, 0.6422], ["O", 0.6323, 0.8351, 0.9624], ["O", 0.624, 0.6252, 0.6959], ["O", 0.4563, 0.1582, 0.9091], ["Ti", 0.1193, 0.1818, 0.9313], ["O", 0.0408, 0.9714, 0.8135], ["Ti", 0.3335, 0.029, 0.9353], ["Ti", 0.6585, 0.9812, 0.7293], ["O", 0.7988, 0.9474, 0.8483], ["O", 0.4425, 0.5927, 0.7464], ["O", 0.5964, 0.5163, 0.8888], ["O", 0.1908, 0.9631, 0.857], ["O", 0.652, 0.3472, 0.642], ["Ti", 0.3249, 0.1785, 0.6828], ["O", 0.8066, 0.7712, 0.9134], ["O", 0.8089, 0.158, 0.9646], ["O", 0.9916, 0.3427, 0.6902], ["O", 0.2032, 0.5696, 0.7855], ["O", 0.1355, 0.8145, 0.6432], ["Ti", 0.0454, 0.9841, 0.7081], ["O", 0.6867, 0.355, 0.9633], ["O", 0.9988, 0.0007, 0.9625], ["O", 0.5107, 0.9553, 0.7509], ["O", 0.0007, 0.0325, 0.6418], ["Tb", 0.2296, 0.5, 0.9361], ["Ti", 0.4461, 0.0339, 0.7804], ["Ti", 0.6533, 0.4676, 0.6716], ["O", 0.2681, 0.342, 0.9113], ["Ti", 0.9954, 0.167, 0.6679], ["O", 0.3339, 0.8584, 0.9136], ["Ti", 0.8142, 0.5352, 0.7728], ["Ti", 0.6496, 0.0075, 0.6657], ["O", 0.1587, 0.3093, 0.9654], ["Ti", 0.9972, 0.8414, 0.9361], ["Ti", 0.2778, 0.4641, 0.7652]]}, "structure_after_r2scan": {"lattice_angstrom": [[9.228, 5.328, 0.0], [-9.228, 5.328, 0.0], [0.0, 0.0, 45.163]], "sites_fractional": [["Si", 0.0006, 0.4998, 0.6063], ["Si", 0.1628, 0.8298, 0.607], ["Si", 0.9991, 0.0016, 0.6064], ["Si", 0.1644, 0.3332, 0.6071], ["Si", 0.3327, 0.6648, 0.6068], ["Si", 0.332, 0.1645, 0.6065], ["Si", 0.5006, 0.5005, 0.6074], ["Si", 0.6645, 0.8319, 0.6064], ["Si", 0.4984, 0.9983, 0.6062], ["Si", 0.6645, 0.3333, 0.606], ["Si", 0.8321, 0.662, 0.6079], ["Si", 0.8311, 0.1628, 0.6065], ["C", 0.1673, 0.6662, 0.5927], ["C", 0.3311, 0.997, 0.5935], ["C", 0.1669, 0.1676, 0.593], ["C", 0.3329, 0.4984, 0.5934], ["C", 0.4981, 0.8318, 0.5927], ["C", 0.4978, 0.333, 0.5929], ["C", 0.6674, 0.6661, 0.5936], ["C", 0.831, 0.9977, 0.5924], ["C", 0.6656, 0.1659, 0.5933], ["C", 0.8333, 0.4984, 0.5926], ["C", 0.9972, 0.8322, 0.5938], ["C", 0.9972, 0.331, 0.5931], ["Si", 0.1671, 0.6668, 0.551], ["Si", 0.3327, 0.999, 0.5512], ["Si", 0.167, 0.1673, 0.5512], ["Si", 0.3333, 0.4993, 0.5513], ["Si", 0.4993, 0.8328, 0.551], ["Si", 0.4992, 0.3336, 0.5511], ["Si", 0.6672, 0.6666, 0.5514], ["Si", 0.8327, 0.9993, 0.5509], ["Si", 0.6668, 0.1667, 0.5511], ["Si", 0.8335, 0.4998, 0.551], ["Si", 0.999, 0.8328, 0.5514], ["Si", 0.9991, 0.3327, 0.5511], ["C", 0.1667, 0.5, 0.5372], ["C", 0.3333, 0.8333, 0.5372], ["C", 0.1667, 1.0, 0.5372], ["C", 0.3333, 0.3333, 0.5372], ["C", 0.5, 0.6667, 0.5372], ["C", 0.5, 0.1667, 0.5372], ["C", 0.6667, 0.5, 0.5372], ["C", 0.8333, 0.8333, 0.5372], ["C", 0.6667, 1.0, 0.5372], ["C", 0.8333, 0.3333, 0.5372], ["C", 0.0, 0.6667, 0.5372], ["C", 0.0, 0.1667, 0.5372], ["Si", 0.1667, 0.5, 0.4953], ["Si", 0.3333, 0.8333, 0.4953], ["Si", 0.1667, 1.0, 0.4953], ["Si", 0.3333, 0.3333, 0.4953], ["Si", 0.5, 0.6667, 0.4953], ["Si", 0.5, 0.1667, 0.4953], ["Si", 0.6667, 0.5, 0.4953], ["Si", 0.8333, 0.8333, 0.4953], ["Si", 0.6667, 1.0, 0.4953], ["Si", 0.8333, 0.3333, 0.4953], ["Si", 0.0, 0.6667, 0.4953], ["Si", 0.0, 0.1667, 0.4953], ["C", 0.1667, 0.6667, 0.4813], ["C", 0.3333, 0.0, 0.4813], ["C", 0.1667, 0.1667, 0.4813], ["C", 0.3333, 0.5, 0.4813], ["C", 0.5, 0.8333, 0.4813], ["C", 0.5, 0.3333, 0.4813], ["C", 0.6667, 0.6667, 0.4813], ["C", 0.8333, 0.0, 0.4813], ["C", 0.6667, 0.1667, 0.4813], ["C", 0.8333, 0.5, 0.4813], ["C", 0.0, 0.8333, 0.4813], ["C", 0.0, 0.3333, 0.4813], ["Si", 0.1667, 0.6667, 0.4395], ["Si", 0.3333, 0.0, 0.4395], ["Si", 0.1667, 0.1667, 0.4395], ["Si", 0.3333, 0.5, 0.4395], ["Si", 0.5, 0.8333, 0.4395], ["Si", 0.5, 0.3333, 0.4395], ["Si", 0.6667, 0.6667, 0.4395], ["Si", 0.8333, 0.0, 0.4395], ["Si", 0.6667, 0.1667, 0.4395], ["Si", 0.8333, 0.5, 0.4395], ["Si", 0.0, 0.8333, 0.4395], ["Si", 0.0, 0.3333, 0.4395], ["C", 1.0, 0.5, 0.4257], ["C", 0.1667, 0.8333, 0.4257], ["C", 0.0, 0.0, 0.4257], ["C", 0.1667, 0.3333, 0.4257], ["C", 0.3333, 0.6667, 0.4257], ["C", 0.3333, 0.1667, 0.4257], ["C", 0.5, 0.5, 0.4257], ["C", 0.6667, 0.8333, 0.4257], ["C", 0.5, 1.0, 0.4257], ["C", 0.6667, 0.3333, 0.4257], ["C", 0.8333, 0.6667, 0.4257], ["C", 0.8333, 0.1667, 0.4257], ["Si", 1.0, 0.5, 0.3838], ["Si", 0.1667, 0.8333, 0.3838], ["Si", 0.0, 0.0, 0.3838], ["Si", 0.1667, 0.3333, 0.3838], ["Si", 0.3333, 0.6667, 0.3838], ["Si", 0.3333, 0.1667, 0.3838], ["Si", 0.5, 0.5, 0.3838], ["Si", 0.6667, 0.8333, 0.3838], ["Si", 0.5, 1.0, 0.3838], ["Si", 0.6667, 0.3333, 0.3838], ["Si", 0.8333, 0.6667, 0.3838], ["Si", 0.8333, 0.1667, 0.3838], ["C", 0.1667, 0.6667, 0.3698], ["C", 0.3333, 0.0, 0.3698], ["C", 0.1667, 0.1667, 0.3698], ["C", 0.3333, 0.5, 0.3698], ["C", 0.5, 0.8333, 0.3698], ["C", 0.5, 0.3333, 0.3698], ["C", 0.6667, 0.6667, 0.3698], ["C", 0.8333, 0.0, 0.3698], ["C", 0.6667, 0.1667, 0.3698], ["C", 0.8333, 0.5, 0.3698], ["C", 0.0, 0.8333, 0.3698], ["C", 0.0, 0.3333, 0.3698], ["H", 0.1667, 0.6667, 0.3461], ["H", 0.3333, 0.0, 0.3461], ["H", 0.1667, 0.1667, 0.3461], ["H", 0.3333, 0.5, 0.3461], ["H", 0.5, 0.8333, 0.3461], ["H", 0.5, 0.3333, 0.3461], ["H", 0.6667, 0.6667, 0.3461], ["H", 0.8333, 0.0, 0.3461], ["H", 0.6667, 0.1667, 0.3461], ["H", 0.8333, 0.5, 0.3461], ["H", 0.0, 0.8333, 0.3461], ["H", 0.0, 0.3333, 0.3461], ["Si", 0.0058, 0.4987, 0.9994], ["Si", 0.167, 0.8362, 0.9999], ["Si", 0.0006, 0.9995, 0.9991], ["Si", 0.161, 0.3243, 0.0014], ["Si", 0.3361, 0.6741, 0.0022], ["Si", 0.335, 0.1662, 1.0], ["Si", 0.4991, 0.5002, 0.9992], ["Si", 0.6659, 0.8365, 0.9993], ["Si", 0.4992, 0.0024, 0.9996], ["Si", 0.6709, 0.3375, 0.9994], ["Si", 0.8402, 0.6704, 0.001], ["Si", 0.8309, 0.1665, 0.9991], ["C", 0.1676, 0.6698, 0.0138], ["C", 0.334, 0.0004, 0.014], ["C", 0.1674, 0.1632, 0.0143], ["C", 0.3305, 0.5, 0.0128], ["C", 0.5026, 0.8378, 0.0147], ["C", 0.5008, 0.3347, 0.0133], ["C", 0.6681, 0.6681, 0.0126], ["C", 0.8342, 0.0003, 0.0128], ["C", 0.6653, 0.1676, 0.0134], ["C", 0.8388, 0.5026, 0.0137], ["C", 0.0023, 0.8363, 0.0144], ["C", 0.9988, 0.3305, 0.0144], ["Si", 0.1663, 0.6672, 0.0557], ["Si", 0.3335, 0.0001, 0.0557], ["Si", 0.1664, 0.1653, 0.0559], ["Si", 0.3325, 0.4996, 0.0555], ["Si", 0.5008, 0.8348, 0.0561], ["Si", 0.5002, 0.3333, 0.0553], ["Si", 0.667, 0.667, 0.0552], ["Si", 0.8335, 0.9999, 0.0551], ["Si", 0.666, 0.1666, 0.0553], ["Si", 0.8346, 0.5002, 0.0554], ["Si", 0.0005, 0.8341, 0.0559], ["Si", 0.9992, 0.3325, 0.0557], ["C", 0.1667, 0.5, 0.0696], ["C", 0.3333, 0.8333, 0.0696], ["C", 0.1667, 1.0, 0.0696], ["C", 0.3333, 0.3333, 0.0696], ["C", 0.5, 0.6667, 0.0696], ["C", 0.5, 0.1667, 0.0696], ["C", 0.6667, 0.5, 0.0696], ["C", 0.8333, 0.8333, 0.0696], ["C", 0.6667, 1.0, 0.0696], ["C", 0.8333, 0.3333, 0.0696], ["C", 0.0, 0.6667, 0.0696], ["C", 0.0, 0.1667, 0.0696], ["Si", 0.1667, 0.5, 0.1115], ["Si", 0.3333, 0.8333, 0.1115], ["Si", 0.1667, 1.0, 0.1115], ["Si", 0.3333, 0.3333, 0.1115], ["Si", 0.5, 0.6667, 0.1115], ["Si", 0.5, 0.1667, 0.1115], ["Si", 0.6667, 0.5, 0.1115], ["Si", 0.8333, 0.8333, 0.1115], ["Si", 0.6667, 1.0, 0.1115], ["Si", 0.8333, 0.3333, 0.1115], ["Si", 0.0, 0.6667, 0.1115], ["Si", 0.0, 0.1667, 0.1115], ["C", 0.1667, 0.6667, 0.1255], ["C", 0.3333, 0.0, 0.1255], ["C", 0.1667, 0.1667, 0.1255], ["C", 0.3333, 0.5, 0.1255], ["C", 0.5, 0.8333, 0.1255], ["C", 0.5, 0.3333, 0.1255], ["C", 0.6667, 0.6667, 0.1255], ["C", 0.8333, 0.0, 0.1255], ["C", 0.6667, 0.1667, 0.1255], ["C", 0.8333, 0.5, 0.1255], ["C", 0.0, 0.8333, 0.1255], ["C", 0.0, 0.3333, 0.1255], ["Si", 0.1667, 0.6667, 0.1673], ["Si", 0.3333, 0.0, 0.1673], ["Si", 0.1667, 0.1667, 0.1673], ["Si", 0.3333, 0.5, 0.1673], ["Si", 0.5, 0.8333, 0.1673], ["Si", 0.5, 0.3333, 0.1673], ["Si", 0.6667, 0.6667, 0.1673], ["Si", 0.8333, 0.0, 0.1673], ["Si", 0.6667, 0.1667, 0.1673], ["Si", 0.8333, 0.5, 0.1673], ["Si", 0.0, 0.8333, 0.1673], ["Si", 0.0, 0.3333, 0.1673], ["C", 1.0, 0.5, 0.1811], ["C", 0.1667, 0.8333, 0.1811], ["C", 0.0, 0.0, 0.1811], ["C", 0.1667, 0.3333, 0.1811], ["C", 0.3333, 0.6667, 0.1811], ["C", 0.3333, 0.1667, 0.1811], ["C", 0.5, 0.5, 0.1811], ["C", 0.6667, 0.8333, 0.1811], ["C", 0.5, 1.0, 0.1811], ["C", 0.6667, 0.3333, 0.1811], ["C", 0.8333, 0.6667, 0.1811], ["C", 0.8333, 0.1667, 0.1811], ["Si", 1.0, 0.5, 0.223], ["Si", 0.1667, 0.8333, 0.223], ["Si", 0.0, 0.0, 0.223], ["Si", 0.1667, 0.3333, 0.223], ["Si", 0.3333, 0.6667, 0.223], ["Si", 0.3333, 0.1667, 0.223], ["Si", 0.5, 0.5, 0.223], ["Si", 0.6667, 0.8333, 0.223], ["Si", 0.5, 1.0, 0.223], ["Si", 0.6667, 0.3333, 0.223], ["Si", 0.8333, 0.6667, 0.223], ["Si", 0.8333, 0.1667, 0.223], ["C", 0.1667, 0.6667, 0.237], ["C", 0.3333, 0.0, 0.237], ["C", 0.1667, 0.1667, 0.237], ["C", 0.3333, 0.5, 0.237], ["C", 0.5, 0.8333, 0.237], ["C", 0.5, 0.3333, 0.237], ["C", 0.6667, 0.6667, 0.237], ["C", 0.8333, 0.0, 0.237], ["C", 0.6667, 0.1667, 0.237], ["C", 0.8333, 0.5, 0.237], ["C", 0.0, 0.8333, 0.237], ["C", 0.0, 0.3333, 0.237], ["H", 0.1667, 0.6667, 0.2607], ["H", 0.3333, 0.0, 0.2607], ["H", 0.1667, 0.1667, 0.2607], ["H", 0.3333, 0.5, 0.2607], ["H", 0.5, 0.8333, 0.2607], ["H", 0.5, 0.3333, 0.2607], ["H", 0.6667, 0.6667, 0.2607], ["H", 0.8333, 0.0, 0.2607], ["H", 0.6667, 0.1667, 0.2607], ["H", 0.8333, 0.5, 0.2607], ["H", 0.0, 0.8333, 0.2607], ["H", 0.0, 0.3333, 0.2607], ["O", 0.8252, 0.1416, 0.6436], ["O", 0.1695, 0.1757, 0.6883], ["O", 0.7115, 0.8276, 0.7417], ["O", 0.3355, 0.6532, 0.6433], ["O", 0.0602, 0.2214, 0.792], ["O", 0.487, 0.7672, 0.8141], ["Ti", 0.5002, 0.6568, 0.6718], ["Ti", 0.4939, 0.8218, 0.9393], ["O", 0.3353, 0.5395, 0.6902], ["Ti", 0.8428, 0.3194, 0.7103], ["O", 0.5664, 0.8464, 0.6932], ["O", 0.8604, 0.6866, 0.9644], ["Ti", 0.285, 0.1277, 0.838], ["O", 0.2489, 0.0069, 0.7046], ["O", 0.3514, 0.6954, 0.9655], ["O", 0.8331, 0.9528, 0.796], ["O", 0.5989, 0.658, 0.8512], ["Ti", 0.9586, 0.0454, 0.8286], ["O", 0.8838, 0.4226, 0.7459], ["Ti", 0.1668, 0.5107, 0.6708], ["O", 0.3325, 0.1546, 0.6424], ["O", 0.4295, 0.2762, 0.8586], ["O", 0.6332, 0.4551, 0.7538], ["Tb", 0.68, 0.5217, 0.937], ["O", 0.0437, 0.7114, 0.912], ["Ti", 0.6465, 0.6313, 0.7363], ["O", 0.6795, 0.2418, 0.8557], ["O", 0.9576, 0.4156, 0.815], ["O", 0.65, 0.8341, 0.6429], ["O", 0.0047, 0.1872, 0.9145], ["Ti", 0.6684, 0.7871, 0.8199], ["O", 0.1486, 0.1904, 0.8418], ["O", 0.9077, 0.0291, 0.6971], ["O", 0.9668, 0.6831, 0.7941], ["O", 0.4, 0.126, 0.8072], ["O", 0.8993, 0.1832, 0.8371], ["O", 0.2444, 0.4945, 0.843], ["O", 0.8135, 0.4586, 0.6905], ["O", 0.2802, 0.8283, 0.8006], ["O", 0.9208, 0.6988, 0.8536], ["Ti", 0.601, 0.3014, 0.8847], ["Ti", 0.0096, 0.6785, 0.6682], ["O", 0.4888, 0.1461, 0.757], ["O", 0.0285, 0.4937, 0.964], ["O", 0.8274, 0.1406, 0.7442], ["Ti", 0.5144, 0.2922, 0.7799], ["O", 0.1512, 0.527, 0.906], ["Tb", 0.3982, 0.4587, 0.8721], ["O", 0.6929, 0.128, 0.6977], ["O", 0.1624, 0.004, 0.9183], ["O", 0.4939, 0.5033, 0.963], ["O", 0.1485, 0.3373, 0.6435], ["O", 0.5085, 0.3229, 0.6925], ["Ti", 0.0831, 0.3553, 0.8223], ["Ti", 0.2946, 0.6744, 0.8172], ["O", 0.4801, 0.9904, 0.9625], ["O", 0.7563, 0.3805, 0.9082], ["Ti", 0.9055, 0.8212, 0.7798], ["Ti", 0.9964, 0.1498, 0.7554], ["O", 0.3326, 0.1528, 0.9634], ["Ti", 0.1873, 0.7015, 0.8946], ["O", 0.5166, 0.5165, 0.6442], ["O", 0.977, 0.7962, 0.6933], ["O", 0.8316, 0.6392, 0.6443], ["O", 0.1274, 0.6316, 0.6906], ["O", 0.0218, 0.9847, 0.7492], ["O", 0.3722, 0.3455, 0.7852], ["Tb", 0.9089, 0.3291, 0.931], ["O", 0.5116, 0.0004, 0.643], ["Ti", 0.7656, 0.2472, 0.8223], ["O", 0.1507, 0.3019, 0.7391], ["Ti", 0.085, 0.7883, 0.8307], ["O", 0.4704, 0.6832, 0.9138], ["O", 0.1847, 0.6999, 0.8506], ["O", 0.701, 0.3666, 0.7986], ["O", 0.8499, 0.6862, 0.7479], ["O", 0.7159, 0.6851, 0.7954], ["O", 0.63, 0.0784, 0.8039], ["Ti", 0.7737, 0.7016, 0.8735], ["O", 0.1648, 0.8487, 0.9633], ["O", 0.0172, 0.515, 0.6425], ["O", 0.6433, 0.8408, 0.963], ["O", 0.631, 0.6158, 0.6949], ["O", 0.4746, 0.157, 0.9101], ["Ti", 0.1361, 0.1671, 0.9319], ["O", 0.0518, 0.9365, 0.8104], ["Ti", 0.3468, 0.0266, 0.9358], ["Ti", 0.6612, 0.9598, 0.7302], ["O", 0.825, 0.891, 0.8511], ["O", 0.4567, 0.568, 0.7463], ["O", 0.6249, 0.5008, 0.8879], ["O", 0.2089, 0.9529, 0.8542], ["O", 0.6551, 0.3402, 0.6418], ["Ti", 0.3349, 0.1678, 0.6822], ["O", 0.8301, 0.7622, 0.9107], ["O", 0.8243, 0.1678, 0.9638], ["O", 0.9981, 0.333, 0.6901], ["O", 0.2223, 0.522, 0.7891], ["O", 0.1427, 0.8133, 0.6431], ["Ti", 0.0585, 0.9735, 0.7082], ["O", 0.6831, 0.3555, 0.964], ["O", 0.0095, 0.9947, 0.9623], ["O", 0.513, 0.9167, 0.7533], ["O", 0.0003, 0.0238, 0.642], ["Tb", 0.2875, 0.4978, 0.94], ["Ti", 0.4579, 0.9973, 0.7846], ["Ti", 0.6587, 0.4601, 0.671], ["O", 0.2973, 0.3305, 0.9126], ["Ti", 0.0037, 0.1587, 0.6682], ["O", 0.3461, 0.8543, 0.9146], ["Ti", 0.8266, 0.5174, 0.7704], ["Ti", 0.649, 0.9987, 0.6652], ["O", 0.1553, 0.3, 0.9652], ["Ti", 0.0097, 0.8317, 0.9368], ["Ti", 0.2952, 0.4333, 0.7642]]}, "definitions": "The barrier for holes is the channel's valence edge less the insulator's, and that for electrons is the insulator's conduction edge less the channel's. By our own rule, the glass's valence edge passes over one filled level for every 20 anions, which in oxides usually puts it 0.2 to 0.7 eV under the highest, and with nitrogen can put it further. Its conduction edge passes over up to as many empty levels that are spread over fewer than ten atoms.", "run_times": ["r²SCAN and HSE06 on the channel's crystal in our DFT code (8 atoms): 8 s on 16 vCPUs (Intel Xeon).", "melt, quench and vibrations of the glass with PET-MAD, 6 runs (106 atoms): 2,047 to 2,187 s each on 4 vCPUs (AMD EPYC).", "r²SCAN relaxation of the glass in our DFT code, 6 runs (106 atoms): 229 to 1,179 s each on 16 vCPUs (AMD EPYC, Intel Xeon).", "levels of the glass in our DFT code, once with HSE06 and twice with dielectric-dependent PBE0, 6 runs (106 atoms): 291 to 486 s each on 16 vCPUs (AMD EPYC, Intel Xeon).", "melt and quench of the insulator on the channel with PET-MAD, 10 runs (283 atoms): 989 to 1,533 s each on 16 vCPUs (AMD EPYC, Intel Xeon).", "r²SCAN relaxation of the stack in our DFT code, 10 runs (379 atoms): 213 to 399 s each on 16 vCPUs (AMD EPYC, Intel Xeon)."]}